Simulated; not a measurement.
{"formula": "Sr2NiCu6Zn", "space_group": "C2/m", "property": "electric field gradients and quadrupole couplings", "method": {"name": "r²SCAN", "program": "our DFT code", "known_error": "In our tests on 74 crystals, 83 quadrupole couplings of various elements lay typically 10% from the measured ones, and within 25% four times in five, though small ones can be far off."}, "notes": ["The gradients are for atoms at rest. Vzz is the tensor's principal value of largest size. A coupling is the size of eQVzz/h, for the isotope's tabulated quadrupole moment Q (Stone, IAEA, INDC(NDS)-0833, 2021). A site's number counts its element's sites in the structure's order.", "The gradient at Ni is less sure than the known error says. In our repeats of gradients over 0.3 × 10²¹ V/m² that passed our other checks, our DFT code's and VASP's sizes differed by over a quarter at 17 of 48 sites of Ni and 12 of 44 of Ir, against 4% of all others."], "caution": "Some of these results are doubtful; see the notes after them.", "structure": {"cell": {"a": 11.967, "b": 4.989, "c": 8.265, "beta": 132.57}, "sites": [["Sr", "4i", 0.2612, 0, 0.7055], ["Ni", "2a", 0, 0, 0], ["Cu", "4i", 0.2488, 0, 0.0919], ["Cu", "8j", 0.0327, 0.2466, 0.7837], ["Zn", "2d", 0, 0.5, 0.5]], "relaxed_in": "r²SCAN", "starting_structure": "a calculated one from the Alexandria database"}, "values": {"sites": {"Sr": {"Vzz_1e21_V_per_m2": 1.91, "asymmetry": 0.87, "isotope": "87Sr", "quadrupole_coupling_size_MHz": 14.1, "highest_NQR_line_MHz": 2.19}, "Ni": {"Vzz_1e21_V_per_m2": -2.9, "asymmetry": 0.2, "isotope": "61Ni", "quadrupole_coupling_size_MHz": 11.4, "highest_NQR_line_MHz": 5.72}, "Cu1": {"Vzz_1e21_V_per_m2": -5.02, "asymmetry": 0.16, "Vzz_axis": "at 40° to its shortest bond (to Cu)", "isotope": "63Cu", "quadrupole_coupling_size_MHz": 26.7, "highest_NQR_line_MHz": 13.4}, "Cu2": {"Vzz_1e21_V_per_m2": -5.4, "asymmetry": 0.29, "Vzz_axis": "at 56° to its shortest bond (to Cu)", "isotope": "63Cu", "quadrupole_coupling_size_MHz": 28.7, "highest_NQR_line_MHz": 14.6}, "Zn": {"Vzz_1e21_V_per_m2": -8.82, "asymmetry": 0.0, "isotope": "67Zn", "quadrupole_coupling_size_MHz": 26.0, "highest_NQR_line_MHz": 7.8}}}, "ground_state": {"method": "r²SCAN", "program": "our DFT code", "energy_above_hull_meV_per_atom": 68, "magnetic_order": "none"}, "notes_on_the_results": {"notes": ["By Löwdin's projections, Cu1's d orbitals hold 9.79 electrons, and dxy + dx²−y² − (dxz + dyz)/2 − dz² is +0.03, with z along the axis of Vzz; Cu2's d orbitals hold 9.78 electrons, and dxy + dx²−y² − (dxz + dyz)/2 − dz² is +0.03, with z along the axis of Vzz. These counts move charge from anions to cations, so they compare only between sites with like neighbours, and to about 0.03 electron. A positive imbalance makes Vzz more positive, but uneven p orbitals, which aren't counted, often outweigh it.", "At Sr, Ni and Zn, a coarser mesh of k-points may change the gradient by up to a quarter, or by 0.04 × 10²¹ V/m² where it is small.", "Where the asymmetry is near 1, Vzz's sign and axis say little."]}, "run_times": {"this_property": ["Our DFT code, r²SCAN single point with electric field gradients, 2 runs (10 atoms): 26 s (1,080 k-points) and 61 s (2,400 k-points) on 16 vCPUs (AMD EPYC).", "Our DFT code, r²SCAN single point (10 atoms, 500 k-points): 27 s on 16 vCPUs (AMD EPYC).", "Together these used 30 vCPU-minutes."]}}